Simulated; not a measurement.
{"formula": "Hf3Rh2Ga3", "space_group": "P-62m", "property": "electric field gradients and quadrupole couplings", "method": {"name": "r²SCAN", "program": "dft", "known_error": "In our tests on 74 crystals, 83 quadrupole couplings of various elements lay typically 10% from the measured ones, and within 25% four times in five, though small ones can be far off."}, "notes": ["The gradients are for atoms at rest. Vzz is the tensor's principal value of largest size. A coupling is the size of eQVzz/h, for the isotope's tabulated quadrupole moment Q (Stone, IAEA, INDC(NDS)-0833, 2021).", "Spin–orbit coupling is left out, which can move the gradients at and beside Hf. In our tests it moved some heavy elements' by next to nothing, and Bi's in Bi₂Se₃ by over half."], "caution": "Some of these results are doubtful; see the notes after them.", "structure": {"cell": {"a": 7.05, "c": 3.277}, "sites": [["Hf", "3f", 0.4113, 0, 0], ["Rh", "2d", "1/3", "2/3", 0.5], ["Ga", "3g", 0.7689, 0, 0.5]], "relaxed_in": "r²SCAN", "starting_structure": "a calculated one from the Alexandria database"}, "values": {"sites": {"Hf": {"Vzz_1e21_V_per_m2": 21.9, "asymmetry": 0.34, "isotope": "177Hf", "quadrupole_coupling_size_MHz": 1782, "highest_NQR_line_MHz": 377}, "Rh": {"Vzz_1e21_V_per_m2": 11.6, "asymmetry": 0.0}, "Ga": {"Vzz_1e21_V_per_m2": -6.96, "asymmetry": 0.26, "Vzz_axis": "at right angles to c", "isotope": "69Ga", "quadrupole_coupling_size_MHz": 28.8, "highest_NQR_line_MHz": 14.6}}}, "ground_state": {"method": "r²SCAN", "program": "dft", "energy_above_hull_meV_per_atom": 97, "magnetic_order": "none"}, "notes_on_the_results": {"notes": ["By Löwdin's projections, Ga's p orbital along the axis of Vzz holds 0.92 electrons, and the two across it 0.73 each on average. These counts move charge from anions to cations, so they compare only between sites with like neighbours, and to about 0.03 electron. In our tests an imbalance of under 0.2 electron followed the gradient poorly.", "At Hf and Rh, a coarser mesh of k-points may change the gradient by up to a quarter, or by 0.04 × 10²¹ V/m² where it is small."]}, "run_times": {"this_property": ["r²SCAN single point with electric field gradients (8 atoms, 3,600 k-points): 48 s on 16 vCPUs (Intel Xeon).", "r²SCAN single point with electric field gradients (8 atoms, 1,539 k-points): 66 s on 4 vCPUs (Intel Xeon).", "r²SCAN single point (8 atoms, 735 k-points): 67 s on 4 vCPUs (Intel Xeon).", "Together these used 22 vCPU-minutes."]}}